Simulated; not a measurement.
{"title": "Diffusion of Be through C49 TiSi₂, by Si vacancies", "series": ["Be in silicides, on a non-metal's site", "Guests in C49 TiSi₂, on the Si site"], "method": "Plane-wave PAW DFT in our DFT code, in a neutral periodic cell of the ideal crystal, of fixed size, at 0 K, with no zero-point energy or spin–orbit coupling. The learned potential PET-OMat-S 1.0 proposed starting structures, and gives none of the values. r²SCAN relaxed them with quicker settings: a 2×2×2 k-mesh, a smearing of 0.2 eV, coarser grids, larger cores for a host's late metals, and plane waves that fade out around 390 eV. r²SCAN's energies are single points at those structures, on a 5×5×5 mesh (interpolated from a coarser one) with that cutoff at 390 eV and a search for lower electronic and magnetic states, and are extrapolated from a smearing of 0.1 eV to none. PBEsol, RPBE and optB86b-vdW gave single points on the coarse mesh, with spin only where r²SCAN has moments and with those structures stretched to each one's own lattice, and take r²SCAN's correction for the mesh.", "search": "The potential found 32 forms and tried 88 paths between them. r²SCAN then made 20 relaxations, screened the saddles that could matter by single points, and made 8 climbing-image elastic bands, from bent starts. No saddle's vibrations were calculated. The search allows one vacancy, within 4.8 Å of the guest, and at most one host atom on a wrong site, so it leaves out clusters of vacancies. This is diffusion through the perfect lattice, while in a real film grain boundaries are often much faster.", "definitions": "The migration barrier is the highest saddle of the lowest path found on which the guest can travel without end, over the defect's lowest form. The pair has to travel as a whole, so the vacancy must also get round the guest, or leave it and come back. A binding energy is positive where the two attract. The activation energies are the highest saddle over the lone guest on its site, with and without the cost of making the vacancy, and hold at low temperature while few guests are paired. But where a vacancy costs less than the binding energy, most guests on these sites are paired in equilibrium, so the one with equilibrium vacancies counts from the pair, and equals the migration barrier. Clusters aren't allowed for. A guest that prefers another sort of site has to pay that difference too. A removed host atom goes to a reservoir at either of two limits. Each is where the host meets that pure element (hexagonal close-packed Ti; diamond-cubic Si) or, if that comes first, where the other element's vacancies cost nothing. Each method has its own limits, which are named as in r²SCAN. These are outer bounds, which ignore antisites, the host's other compounds and any that the guest would form. A relaxation volume is by how much the defect would swell the crystal at a fixed shape (which the bulk modulus also assumes), and directions are on the conventional cell's three axes.", "known_errors": "Against measurements, the main method's activation energies with equilibrium vacancies, taken at a pure element's chemical potential or midway between the two and not at these records' narrower limits, were 51% off on average (2.25 eV, and at worst 101% too high, for Mo in MoSi₂) for 10 cases in TiC, ZrC, NbC, NiAl, MoSi₂, TiSi₂, CoSi₂ and TiN, and 9 were too high. That misses our mark for the values. The other functionals erred alike. The cell's size and the search's limits explain a part. The rest, which wasn't tested, is probably that real samples are off stoichiometry, and diffuse by clusters of defects or along boundaries. So diffusion in a real film may be many decades faster. The barrier wasn't checked apart from the other terms. In tests, a final mesh 1.6 times as dense moved 9 barriers by 0.01 eV on average (0.4% of their size, and 0.03 eV at most), and 21 vacancies' formation energies by 0.03 eV on average (1.4% of their size, and 0.13 eV at most). Cells of twice the size moved 14 barriers by 0.09 eV on average (3.0% of their size, and 0.39 eV at most), and 12 vacancies' formation energies by 0.07 eV on average (2.3% of their size, and 0.29 eV at most). VASP in our DFT code's place moved 7 barriers by 0.01 eV on average (0.3% of their size, and 0.02 eV at most), and 4 vacancies' formation energies by 0.01 eV on average (0.3% of their size, and 0.02 eV at most). The search can miss a lower path or form. Of 53 routes that a test searched again, twice as hard and with other potentials, 4 ended with a saddle or a resting form over 0.1 eV lower, and 2 with one that much higher, by up to 23% of the barrier. Binding energies are less sure in proportion. The denser mesh moved 7 of them by 0.03 eV on average (9% of their size, and 0.06 eV at most), and the larger cells moved 10 by 0.04 eV (10%, and 0.14 eV at most).", "host": {"name": "C49 TiSi₂", "structure": "ZrSi₂ type (C49)", "space_group": "Cmcm (63)", "r²SCAN lattice constants, Å": [3.527, 13.514, 3.565], "r²SCAN bulk modulus, GPa": 139, "supercell": "120 sites, at least 13.2 Å from their images", "formation energy, eV per atom": {"r²SCAN": -0.55, "PBEsol": -0.67, "RPBE": -0.52, "optB86b-vdW": -0.57}, "r²SCAN mean Bader charges, e": {"Ti": 1.25, "Si": -0.62}, "r²SCAN chemical potentials, in eV from the pure elements'": {"Ti-rich (where Si vacancies cost nothing)": {"Ti": -0.25, "Si": -0.71}, "Si-rich": {"Ti": -1.66, "Si": 0.0}}}, "values": {"migration barrier, eV": {"r²SCAN": 1.2, "PBEsol": 0.96, "RPBE": 1.06, "optB86b-vdW": 0.96}, "vacancy's formation energy, eV": {"against pure Si": {"r²SCAN": 0.71, "PBEsol": 1.14, "RPBE": 0.69, "optB86b-vdW": 0.88}, "Ti-rich (where Si vacancies cost nothing)": {"r²SCAN": 0.0, "PBEsol": 0.14, "RPBE": 0.0, "optB86b-vdW": 0.03}, "Si-rich": {"r²SCAN": 0.71, "PBEsol": 1.14, "RPBE": 0.69, "optB86b-vdW": 0.88}}, "activation energy with equilibrium vacancies, eV": {"Ti-rich (where Si vacancies cost nothing)": {"r²SCAN": 1.43, "PBEsol": 1.31, "RPBE": 1.25, "optB86b-vdW": 1.18}, "Si-rich": {"r²SCAN": 2.13, "PBEsol": 2.32, "RPBE": 1.94, "optB86b-vdW": 2.03}}, "binding energy of the lowest pair, eV": {"r²SCAN": -0.23, "PBEsol": -0.21, "RPBE": -0.19, "optB86b-vdW": -0.19}, "activation energy at a fixed concentration of vacancies, eV": {"r²SCAN": 1.43, "PBEsol": 1.17, "RPBE": 1.25, "optB86b-vdW": 1.15}, "the path's highest hop that moves the guest": {"in which": "the guest moves 2.55 Å", "its top over the lowest pair, eV": {"r²SCAN": 1.2, "PBEsol": 0.96, "RPBE": 1.06, "optB86b-vdW": 0.96}}, "directions": "That barrier is for travel within the (0 1 0) plane or any equivalent. A vacancy that goes further than 4.8 Å from the guest wasn't tried, and might open more directions at that barrier.", "migration barrier in all three dimensions (an upper bound), eV": {"r²SCAN": 1.82, "PBEsol": 1.73, "RPBE": 1.67, "optB86b-vdW": 1.68}, "agreement": "r²SCAN, PBEsol, RPBE and optB86b-vdW put the migration barrier from 0.96 to 1.20 eV, a spread of 20% of r²SCAN's value."}, "rates": {"about": "Each is log₁₀ of a rate in s⁻¹, as ν exp(−E/kT) with that functional's energy. ν is 6.7 THz, the frequency in a sine-shaped well of the limiting hop's r²SCAN height, length and mass. That leaves out the entropy and the number of equivalent hops, which can add two or more decades, and an error of 0.1 eV is 0.75 decades at 400 °C.", "one pair's passages over the highest saddle": {"100 °C": {"r²SCAN": -3.4, "PBEsol": -0.2, "RPBE": -1.5, "optB86b-vdW": -0.1}, "400 °C": {"r²SCAN": 3.8, "PBEsol": 5.6, "RPBE": 4.9, "optB86b-vdW": 5.7}, "800 °C": {"r²SCAN": 7.2, "PBEsol": 8.3, "RPBE": 7.9, "optB86b-vdW": 8.3}}}, "the lowest form, in r²SCAN": {"form": "The guest is on a site of Si, 0.02 Å from its centre. Empty site: Si (4.3 Å from the guest).", "guest's nearest atoms' distances, Å": {"Si": [2.23, 2.23], "Ti": [2.58, 2.59, 2.59, 2.59, 2.79, 2.79]}, "guest's Bader charge, e": 0.93, "guest's Bader volume, Å³": 5.8, "guest's moment, μB": 0.0, "relaxation volume, Å³": -6.3, "atoms around the guest (x y z from it, Å)": "Si 0.01 1.43 1.71; Si 0.05 1.42 -1.72; Ti -1.76 -0.61 1.79; Ti 1.75 -0.63 -1.80; Ti -1.75 -0.61 -1.81; Ti 1.80 -0.60 1.77; Ti -1.75 2.17 -0.01; Ti 1.76 2.16 0.02; Si -1.73 -2.55 -0.01; Si 1.77 -2.54 -0.01; Si 0.02 -2.57 1.76; Si 0.01 -2.58 -1.78; Si -3.49 -0.01 0.00"}, "the highest saddle, in r²SCAN": {"on a hop in which": "the guest moves 2.55 Å", "guest's nearest atoms' distances, Å": {"Ti": [2.49, 2.49], "Si": [2.59, 2.59, 2.64, 2.65, 2.66, 2.67]}, "guest's Bader charge, e": 0.86, "guest's Bader volume, Å³": 7.0, "guest's moment, μB": 0.0, "relaxation volume, Å³": -7.7, "atoms around the guest (x y z from it, Å)": "Ti 0.94 2.10 -0.95; Ti -0.95 -2.10 0.96; Si 0.81 -2.30 -0.84; Si -0.82 2.30 0.85; Si 2.52 0.01 -0.78; Si -2.53 -0.01 0.79; Si 0.78 0.03 -2.55; Si -0.79 -0.03 2.55; Ti 2.68 -2.01 0.90; Ti -2.69 2.01 -0.89; Ti -0.90 -2.00 -2.70; Ti 0.89 2.01 2.71"}, "path": {"about": "Energies here are r²SCAN's with the quicker settings, over form A, which is the lowest with the final ones. These hops can be repeated without end, and each round advances the guest by 1.76 Å along [1 0 0] on average.", "forms": {"A": {"energy, eV": 0.0, "form": "The guest is on a site of Si, 0.02 Å from its centre. Empty site: Si (4.3 Å from the guest)."}, "B": {"energy, eV": 0.36, "form": "The guest is on a site of Si, 0.02 Å from its centre. Empty site: Si (3.5 Å from the guest)."}, "C": {"energy, eV": 0.63, "form": "The guest is on a site of Si, 0.03 Å from its centre. Empty site: Si (2.5 Å from the guest)."}}, "hops": [{"from": "B", "to": "C", "in which": "an atom of Si moves 2.28 Å", "top, eV": 1.13}, {"from": "C", "to": "C", "in which": "the guest moves 2.55 Å", "top, eV": 1.18}, {"from": "C", "to": "B", "in which": "an atom of Si moves 2.28 Å", "top, eV": 1.13}]}, "run_times": ["r²SCAN relaxation of the perfect supercell, in our DFT code (120 atoms): 64 s on 16 vCPUs (AMD EPYC).", "r²SCAN single points at the full cutoff, on the fine mesh with a search for lower electronic states, and on the coarse mesh, in our DFT code, 9 runs (119 to 120 atoms): 25 to 34 s each on one H100.", "single points in PBEsol, RPBE, optB86b-vdW, in our DFT code, 4 runs (119 to 120 atoms): 9 to 45 s each on one H100.", "relaxations of a reference crystal or molecule in each functional, in our DFT code, 8 runs (2 to 8 atoms): 5 to 69 s each on 8 vCPUs (AMD EPYC).", "a search for forms and paths with the learned potential PET-OMat-S 1.0, which only proposes structures (119 atoms): 483 s on 8 vCPUs (AMD EPYC).", "a stretch of the search for the lowest path, which is many r²SCAN relaxations and elastic bands, in our DFT code (119 atoms): 184 s on one H100.", "a search for single sites' forms with the learned potential PET-OMat-S 1.0, which only proposes structures, 2 runs (119 to 120 atoms): 102 to 196 s each on 4 vCPUs (AMD EPYC, Intel Xeon).", "r²SCAN relaxations of one site, in our DFT code, 2 runs (119 to 120 atoms): 196 to 323 s each on 8 vCPUs (AMD EPYC, AMD EPYC 9755)."]}